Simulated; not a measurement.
{"formula": "Tl3PaV2Se6", "space_group": "C2/m", "property": "orbital make-up of the electronic states", "method": {"name": "r²SCAN+rVV10, with Löwdin's projections of the states", "program": "our DFT code", "known_error": "In our tests on 61 crystals, our DFT code and VASP agreed within 0.05 eV on a centre and 1 point on a share nine times in ten, but another choice of orbitals often changes a share by 10 to 60% of itself, and typically moves a centre by 0.1 eV, or by 0.3 for an early metal's d and 0.7 for a metal's p."}, "notes": ["Our DFT code projects the states on free atoms' orbitals, made orthogonal by Löwdin's method, and our own script averages over energy, so counts and shares are approximate.", "A shell's centre is the mean energy of the middle 80% of its filled states, over all its element's atoms, and its marks are the means around their 10% and 90% points. Its count includes its share of the bonds, so a formally empty shell has one too.", "Energies are from the valence-band top, and states are counted down to −12 eV, or −17 for Tl 6s, Tl 6p, Pa 6d, V 3d and Se 4p. A shell may have gaps between its marks, so its centre is a mean and needn't be a level. Weight in a distant band can pull a mark far out, and the centre too.", "In reality the 5f states of Pa are much changed by spin–orbit coupling and by correlation, which are left out, so their figures are only a rough guide.", "The shares of the highest filled and the lowest empty state are means over any states that are degenerate with them. Those within 0.3 eV can differ, since a flatter band nearby can outweigh that state.", "The rest of the states lies in shells that aren't named, such as most elements' outer s, or in no orbital, as between the atoms. Most metals' empty p shells aren't projected on, so their neighbours' counts and shares take in part of that weight.", "The d shell of Pa is wide enough to take in part of the neighbours' states, so its weight in the filled states can be too high.", "These states are calculated without spin–orbit coupling, which would split Se 4p and Tl 6p.", "The remaining notes are on the crystal's structure and ground state.", "Few compounds of Pa have been made, so a missing competing phase is likelier than usual.", "Without a U, the gap in r²SCAN+rVV10 of a compound with moments on an open d shell can be several times too narrow.", "r²SCAN+rVV10 can choose the wrong magnetic order, or give one to a crystal that really has none."], "caution": "The crystal's structure or ground state is in some doubt; see the notes after the results.", "structure": {"cell": {"a": 6.667, "b": 11.619, "c": 8.145, "beta": 106.13}, "sites": [["Tl", "2a", 0, 0, 0], ["Tl", "4g", 0, 0.339, 0], ["Pa", "2d", 0, 0.5, 0.5], ["V", "4h", 0, 0.1695, 0.5], ["Se", "4i", 0.2147, 0, 0.6907], ["Se", "8j", 0.2397, 0.3271, 0.6983]], "relaxed_in": "r²SCAN+rVV10", "starting_structure": "a calculated one from the Alexandria database"}, "values": {"filled_shells": {"Tl 6s": {"electrons_per_atom": 1.8, "centre_eV": -5.26, "lower_mark_eV": -7.1, "upper_mark_eV": -1.8}, "Tl 6p": {"electrons_per_atom": 1.0, "centre_eV": null, "lower_mark_eV": null, "upper_mark_eV": -2.0}, "Pa 6d": {"electrons_per_atom": 2.8, "centre_eV": null, "lower_mark_eV": null, "upper_mark_eV": -1.8}, "Pa 5f": {"electrons_per_atom": 1.7, "centre_eV": -1.55, "lower_mark_eV": -3.4, "upper_mark_eV": -0.2}, "V 3d": {"electrons_per_atom": 3.7, "centre_eV": -1.0, "lower_mark_eV": -3.4, "upper_mark_eV": -0.1}, "Se 4p": {"electrons_per_atom": 4.5, "centre_eV": -2.93, "lower_mark_eV": -4.9, "upper_mark_eV": -1.6}}, "shares_within_0.3_eV_of_the_valence_band_top_percent": {"V 3d": 74, "Se 4p": 11, "Pa 5f": 8, "Tl 6p": 2, "Pa 6d": 2, "Tl 6s": 1, "the rest": 2}, "shares_within_0.3_eV_of_the_conduction_band_bottom_percent": {"Pa 5f": 49, "Tl 6p": 30, "Se 4p": 9, "V 3d": 4, "Pa 6d": 1, "Tl 6s": 1, "the rest": 6}, "shares_of_the_highest_filled_state_percent": {"V 3d": 67, "Pa 5f": 14, "Se 4p": 12, "Tl 6s": 3, "Tl 6p": 1, "Pa 6d": 1, "the rest": 1}, "shares_of_the_lowest_empty_state_percent": {"Tl 6p": 48, "Pa 5f": 28, "Se 4p": 15, "V 3d": 2, "the rest": 8}}, "ground_state": {"method": "r²SCAN+rVV10", "program": "our DFT code", "energy_above_hull_meV_per_atom": 0, "magnetic_order": "antiferromagnetic"}, "notes_on_the_results": {"notes": ["Part of Tl 6p lies far down, among the s bands, which pull its lower mark down to −13.1 eV, and can pull its centre too, which comes out at −5.41 eV, so neither is given as a value.", "Part of Pa 6d lies far down, among the s bands, which pull its lower mark down to −13.2 eV, and can pull its centre too, which comes out at −4.79 eV, so neither is given as a value.", "The remaining notes are on the crystal's structure and ground state.", "The ground state's band edges weren't searched for again with spin–orbit coupling, so its gap with that may be too wide."]}, "run_times": {"this_property": ["Our DFT code, r²SCAN+rVV10 single point with density of states (24 atoms, 80 k-points, 324-point k-mesh for the density of states, spin-polarised): 2.2 min on 16 vCPUs (AMD EPYC)."]}}